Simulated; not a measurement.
{"formula": "CrCl3", "space_group": "C2/m", "property": "the gap in a hybrid made for molecules, with unscreened exchange at long range", "method": {"name": "a long-range corrected hybrid, starting from the crystal as relaxed in r²SCAN+U+rVV10 (U = 1 eV on Cr)", "program": "dft", "settings": {"hybrid": "LC-wPBE"}, "run_in": "LC-ωPBE", "as_run": ["The DFT code calculated the crystal as relaxed in r²SCAN+U+rVV10, with no atom moved and in its magnetic order, in LC-ωPBE, which has no exact exchange at short range and 100% at long range, on PBE."], "in_general": "CAM-B3LYP (Yanai et al., 2004) and LC-ωPBE (Vydrov and Scuseria, 2006) lack a crystal's screening. Spin–orbit coupling and zero-point motion are left out. Allowing for those, in our tests CAM-B3LYP's gaps were 1 to 3 eV too wide in semiconductors and main-group oxides, and LC-ωPBE's 4 to 5, reaching 5 and 7 with partly filled d shells. CAM-B3LYP was within about 1 eV in alkali halides and alkaline-earth fluorides. The DFT code gives the levels and the moments. Our own scripts find the band edges, taking levels between the k-mesh's points from a like hybrid of shorter range.", "caveats": ["An early structure has it in P3₂12. This is the accepted one at room temperature, in C2/m."]}, "structure": {"cell": {"a": 5.976, "b": 10.345, "c": 6.086, "beta": 108.55}, "sites": [["Cr", "4g", 0, 0.1666, 0], ["Cl", "4i", 0.2211, 0, 0.2331], ["Cl", "8j", 0.251, 0.3236, 0.2307]], "relaxed_in": "r²SCAN+U+rVV10 (U = 1 eV on Cr)", "starting_structure": "a calculated one from the Materials Project"}, "values": {"band_gap_by_LC-ωPBE_in_eV": 9.33}, "notes_on_the_results": {"notes": ["The DFT code calculated the crystal as relaxed in r²SCAN+U+rVV10, with no atom moved and in its magnetic order, in LC-ωPBE, which has no exact exchange at short range and 100% at long range, on PBE.", "Band gap (LC-ωPBE): 9.33 eV, indirect, from a point near k = (0.33, 1, −0.33) to the zone-boundary point k = (0, 1, 0). Both edges belong to the majority spin. The least direct gap within one spin is 9.35 eV, at the zone-boundary point k = (0, 1, 0). r²SCAN+U+rVV10's own gap is 2.58 eV, from the zone-boundary point k = (0, 1, 0) to a point near k = (0.14, 1, 0.36), and its least direct gap within one spin is 2.66 eV. Here k is in the reciprocal axes of the conventional cell.", "Moments in LC-ωPBE: Cr 2.75 (2.74 before) μB, with a net moment of 3.00 μB per formula unit."]}, "run_times": {"this_calculation": ["LC-ωPBE single point (8 atoms, 36 k-points, spin-polarised): 47 s on 16 vCPUs (Intel Xeon).", "The DFT code, double-range-separated hybrid single point with band energies (8 atoms, 36 k-points, bands at 7 k-points, spin-polarised): 2.3 min on 16 vCPUs (Intel Xeon).", "Together these used 49 vCPU-minutes."]}}